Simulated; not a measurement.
{"property": "core-level binding energies and their shifts (XPS)", "surface": "bare CoSi₂(111), ending in a Si–Co–Si trilayer", "species": "CF3 (trifluoromethyl radical), adsorbed whole. Its C is bonded to 1 Si of the surface.", "structure_from": "r²SCAN+rVV10 in our DFT code relaxed it, after a search with a learned potential. It's the lowest structure found in which the adsorbate stays whole, but the search also met a lower product of a reaction. In that functional it lies at -2.20 eV from the clean slab and the free adsorbate.", "series": ["Core levels after adsorption of CFx on bare CoSi₂(111), ending in a Si–Co–Si trilayer, changing the number of F", "Core levels after adsorption of CF3 on bare silicides and aluminides, changing the compound"], "slab": "The slab was cut from the bulk crystal, with 3 Si–Co–Si trilayers. The lowest is held at the bulk's places. Here its cell has 54 Si, 27 Co, C and 3 F in all, on 1.10 nm², which makes 0.91 of the added species per nm².", "definition": "A binding energy is the energy that takes one electron out of that atom's core shell, with the other electrons relaxed and the nuclei held, as in the main line of an X-ray photoelectron spectrum (XPS). It counts from the Fermi level. For a shift from a gas, the clean face's work function is added. A shift is this line less the other, so that a positive one is a higher binding energy. Its initial-state part is the change in the depth of the shell's Kohn–Sham level without a hole, and its final-state part is the rest, which is negative where the hole is better screened. Satellites, multiplets and vibrations are left out.", "method": "Plane-wave PAW DFT in VASP 6.6.1, in r²SCAN, RPBE and PBEsol, all on that one structure, with a cutoff of 450 eV, real-space projectors, Gaussian smearing of 0.15 eV, a shifted 3×3 mesh, and the Coulomb kernel cut off across the vacuum. The PAW files are Si_GW, Co, C and F. Each energy is the difference of two self-consistent total energies, with and without the hole (ΔSCF). The hole is spherical and has no spin, and the rest of the core is frozen. The runs have no spin. The electron goes to the Fermi level. Our own classical correction, for a charge and its mirror image with the calculated dipole, takes out the repulsion of the hole's periodic images. Charges are Bader's, from critic2, and count the hole's own. They're only a rough guide to a shift, since a hole makes its atom's basin swell, and the border between two atoms of one element moves easily. So a species' gain of Bader electrons overstates what the hole draws from the slab, most of all where its atom is bonded to the surface. A bond here is a distance within about 0.4 Å of the sum of two covalent radii.", "scale": "The calculation gives only differences, so each functional is made to match one measured line of each element, which no shift depends on: C 1s at 290.84 eV in CH4 gas (as given by Wang and Chong, 2025); F 1s at 694.31 eV in HF gas (as given by Beach, 1985); Si 2p3/2 at 107.1 eV in SiH4 gas (our estimate from the 107.3 eV that Ozaki et al., 2016 give for Si 2p, which we take for the doublet's centre); Co 2p3/2 at 778.06 eV from the Fermi level in CoTe₂ (as given by Shelke et al., 2025).", "known_errors": "Our lab check was on faces of metals, clean and with atoms or small molecules. r²SCAN missed 19 measured shifts of the substrate's own top atoms by 0.07 eV on average, or 20% of their mean size (RPBE by 0.06 eV and PBEsol by 0.06 eV), and by 0.1 at most, and had the right sign in 15 of the 15 of 0.2 eV or more. It missed 34 binding energies by 0.20 eV on average, or 0.05% (RPBE by 0.26 eV and PBEsol by 0.27 eV), and by 0.7 at most. In a change of those from one species or surface to another it missed by 0.29 eV, or 23% of the changes' mean size. That met our own marks. It had no case like this one, with such a species on this sort of substrate, so these values' errors may be larger. The scale of Co is set in a metallic crystal, and carries over to other materials less well. On such scales r²SCAN's binding energies of gases were off from measurements by -0.1 to +0.1 eV for Sn, -1.2 to -0.3 eV for Ti, -1.1 to -0.3 eV for Cr, +0.3 to +0.4 eV for Fe and +0.2 to +0.9 eV for Co (at most 0.3%), and no other element was tested. A distance between such a line and another element's has that error too, and shifts between like compounds should be surer. On the molecules by which we chose the PAW files, r²SCAN's shifts differed on average from those of all-electron PySCF, whose whole core relaxes, by 0.05 eV for C (1%; 10 molecules; 0.03 eV in the final-state part alone), 0.03 eV for F (3%; 8 molecules; 0.01 eV in the final-state part alone), 0.18 eV for Si (7%; 6 molecules; 0.11 eV in the final-state part alone) and 0.04 eV for Co (5%; 2 molecules; 0.17 eV in the final-state part alone). In tests on Al, Cu or Ru, a line moved by 0.02 eV on average and 0.07 at most with the holes twice as far apart, at the same coverage (6 holes, in PBEsol); by 0.01 eV on average and 0.02 at most with a finer k-mesh (6 holes, in PBEsol); by 0.04 eV on average and 0.14 at most with a cutoff of 600 eV and exact projectors (6 holes, in r²SCAN). At the top of a tall species the holes' distance moved one by 0.11 eV. No thicker slab of a metal was tested. No shift of a surface species from a free molecule was checked against measurements, and such a one also has the error of the face's vacuum level. The lines are for this coverage, and include the field of the species in the other cells. In three PBEsol tests outside metals, a quarter of the coverage moved a line by 0.14 to 0.37 eV, or 14 to 27% of the species' change to the vacuum level. A line also depends on its structure: bonds 0.02 Å shorter moved one molecule's Hf 4f by 0.22 eV.", "substrate": {"about": "Its own lines are of a hole in a supercell of 81 atoms of the bulk crystal, at the slab's calculated lattice. The scales' crystals have lattices of their own, so even a pure metal's line can differ a little from the one that sets its scale.", "binding_energy_eV": {"Co 2p3/2": {"r²SCAN": 778.54, "RPBE": 778.61, "PBEsol": 778.59}, "Si 2p3/2": {"r²SCAN": 99.39, "RPBE": 99.5, "PBEsol": 99.58}}, "clean_face's_work_function_eV": {"r²SCAN": 5.29, "RPBE": 5.06, "PBEsol": 5.2}, "work_function_with_the_species_in_r²SCAN_eV": 5.6}, "lines": [{"line": "C 1s", "atom": "C1", "which_is": "C in CF3, bonded to 3 F, and to Si of the surface", "atoms_like_it_with_itself": 1, "bond_lengths_ang": {"F": [1.35, 1.35, 1.35], "surface Si": [1.96]}, "height_over_the_clean_face's_outermost_heavy_atom_ang": 1.9, "binding_energy_eV": {"r²SCAN": 289.74, "RPBE": 289.58, "PBEsol": 289.71}, "shifts": [{"from": "free CH4's C bonded to 4 H", "eV": {"r²SCAN": 4.19, "RPBE": 3.8, "PBEsol": 4.07}, "initial-state_part_in_r²SCAN_eV": 7.24, "final-state_part_in_r²SCAN_eV": -3.05}], "in_r²SCAN": {"bader_charge_without_and_with_the_hole_e": [1.3, 0.71], "species'_gain_of_bader_electrons_with_the_hole": 0.42, "correction_for_the_hole's_images_already_included_eV": -0.04}}, {"line": "F 1s", "atom": "F2", "which_is": "F in CF3, bonded to C", "atoms_like_it_with_itself": 3, "bond_lengths_ang": {"C": [1.35]}, "height_over_the_clean_face's_outermost_heavy_atom_ang": 2.4, "binding_energy_eV": {"r²SCAN": 686.28, "RPBE": 686.28, "PBEsol": 686.36}, "shifts": [{"from": "free HF's F bonded to H", "eV": {"r²SCAN": -2.74, "RPBE": -2.97, "PBEsol": -2.75}, "initial-state_part_in_r²SCAN_eV": 1.1, "final-state_part_in_r²SCAN_eV": -3.84}], "in_r²SCAN": {"bader_charge_without_and_with_the_hole_e": [-0.68, 0.04], "species'_gain_of_bader_electrons_with_the_hole": 0.32, "correction_for_the_hole's_images_already_included_eV": -0.09}}, {"line": "Si 2p3/2", "atom": "Si3", "which_is": "surface Si bonded to 3 Co and 3 Si, and to C of the species", "atoms_like_it_with_itself": 1, "bond_lengths_ang": {"Co": [2.3, 2.31, 2.31], "Si": [2.56, 2.56, 2.57], "species C": [1.96]}, "height_over_the_clean_face's_outermost_heavy_atom_ang": -0.1, "binding_energy_eV": {"r²SCAN": 99.03, "RPBE": 99.14, "PBEsol": 99.23}, "shifts": [{"from": "the substrate's own line", "eV": {"r²SCAN": -0.36, "RPBE": -0.36, "PBEsol": -0.35}, "initial-state_part_in_r²SCAN_eV": -0.37, "final-state_part_in_r²SCAN_eV": 0.01}], "in_r²SCAN": {"bader_charge_without_and_with_the_hole_e": [0.95, -0.04], "correction_for_the_hole's_images_already_included_eV": 0.0}}], "agreement_of_the_functionals": {"shifts_whose_sign_they_agree_on": 3, "shifts_whose_sign_they_disagree_on": 0, "their_mean_span": "0.21 eV, or 9% of the shifts' mean size"}, "clean_face's_top_atoms'_binding_energies_in_r²SCAN_eV": ["Si bonded to 3 Co and 3 Si, 0.0 Å deep: 98.54", "Si bonded to 4 Co and 3 Si, 1.4 Å deep: 99.23", "Si bonded to 4 Co, 2.9 Å deep: 99.33"], "structure": {"about": "In Å, with z along the outward normal. The atoms with lines are numbered, and the rest of the species and the slab's nearest atoms follow.", "cell_ang": [[11.259, 0.0, 0.0], [-5.629, 9.75, 0.0], [0.0, 0.0, 20.0]], "atoms": ["C1 0.00 0.00 0.00", "F2 0.01 1.25 0.51", "Si3 0.01 0.00 -1.96", "F 1.08 -0.63 0.51", "F -1.09 -0.62 0.51", "Co -1.89 1.09 -2.68", "Co 0.01 -2.20 -2.67", "Co 1.91 1.09 -2.67", "Si 0.01 2.17 -3.32", "Si -1.88 -1.10 -3.32", "Si 1.90 -1.09 -3.32"]}, "run_times": ["the ground state of a slab in VASP, in PBEsol and then RPBE and then r²SCAN (85 atoms): 1,897 s on 16 vCPUs (AMD EPYC).", "a core hole of a slab in VASP, in PBEsol and then RPBE and then r²SCAN, 3 runs (85 atoms): 1,539 to 1,856 s each on 16 vCPUs (AMD EPYC)."]}